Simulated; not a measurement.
{"fragment": "C2H5", "formula": "C2H5", "face": "Mo₅Si₃(110)", "about": "Part of a network of reactions for the thermal atomic layer deposition of Mo5Si3 on itself. The slab was cut from the crystal at rev-vdW-DF2's lattice (a = 9.661, c = 4.905 Å), and is 6.8 Å thick, with its lowest 39% of atoms held and Si outermost. In rev-vdW-DF2 it had the lowest surface energy of 18 endings of 3 low-index faces that aren't polar, each in its smallest cell, at chemical potentials midway between those of the film's equilibria with its two neighbouring solids. In rev-vdW-DF2's tests of this slab with Cl, CO and an adatom, a finer k-mesh than the energies' moved an energy of adsorption by up to 0.01 eV (0.7%), a wider cell (where the site was the same) by 0.010 eV (0.5%), and more held layers by 0.11 eV (5.8%), where the percentages are of those energies' mean size.", "method": "Plane-wave PAW DFT. rev-vdW-DF2 made the structures and vibrations, from starts that learned potentials proposed, and r²SCAN+rVV10, optB88-vdW and RPBE are single points on those structures. optB88-vdW is close kin to rev-vdW-DF2, so their agreement shows little, and RPBE has no dispersion, so it binds large fragments too weakly. A star marks what is adsorbed. Each fragment is alone in its cell on a clean face, where a film that grows is crowded and rough. Energies are electronic, with no zero-point energy unless they say so. The slab is Mo30Si24, with its lowest 21 atoms held, in a cell of 1.01 nm² by 25 Å, with a dipole correction. Its k-mesh is 2×2 shifted for structures and 3×3 for energies, which are extrapolated from a Gaussian smearing of 0.2 eV. Each energy had a search for lower electronic states. rev-vdW-DF2's also tested for a magnet, and the other methods have spin only where it found one. Free molecules and solids were relaxed in rev-vdW-DF2 too, in cells and meshes of their own, and each method has one cutoff for them and the slab. Atoms count as bonded within 1.22 times the sum of their covalent radii plus 0.1 Å, and hollows of different stacking aren't told apart. Wavenumbers are with the slab held still, so by the reduced mass the stretch of a bond to one of its atoms is too low, by up to about half where that atom is much the lighter.", "search": "The learned potential PET-MAD relaxed 40 starts, which were made by docking it at random sites. It then tried 16 changes to the lowest. Another learned potential relaxed 96 more starts. DFT relaxed 5 of the proposed structures.", "known_errors": ["Against 9 binding energies of H, O and small molecules on Ru, Rh and Ir, derived from measurements, the mean absolute error was 0.33 eV (29% of the mean size) in rev-vdW-DF2, 0.49 (43%) in r²SCAN+rVV10, 0.33 (29%) in optB88-vdW and 0.29 (25%) in RPBE. In rev-vdW-DF2, all of them were too strong. RPBE's error is mostly that of NH₃ and two alkanes, which it binds too weakly or not at all. In rev-vdW-DF2, 7 differences between them of over 0.2 eV (0.61 on average) were 25% off, and 100% had the right sign. So rev-vdW-DF2 missed our pass mark (0.2 eV and 25%, with differences under 50% off and 85% right in sign). Trends between faces are barely tested. No measured case had a halogen, a precursor or a large ligand, or was on Mo or a compound.", "A random 75 early fragments were searched again, about three times as hard and from another seed. In rev-vdW-DF2 that found a state over 0.1 eV lower (3% of a mean formation energy) in 6 of them, by at most 0.8 eV. The larger ones among them had had about 50 to 65 starts on PET-MAD, where later ones have 112."], "first_starts_that_became_something_else_on_PET-MAD": {"C2H4* + H*": 2}, "formation_energy_eV": {"reaction": "2 CH4(g) → C2H5* + 1.5 H2(g)", "rev-vdW-DF2": 0.73, "r²SCAN+rVV10": 0.81, "optB88-vdW": 0.69, "RPBE": 1.32, "range": "0.63 eV, 71% of their mean size (0.12 eV without RPBE)", "signs": "agree"}, "in_rev-vdW-DF2": {"bonded": "C to 1 Si", "bonds_to_the_slab_Å": {"C1–Si(s)": [1.93]}, "own_bonds_Å": {"C1–H2": 1.1, "C1–H3": 1.1, "C1–C4": 1.53, "C4–H5": 1.1, "C4–H6": 1.1, "C4–H7": 1.1}, "bader_charge_e": -0.59, "bader_charges_e": {"C1": -0.62, "H2": 0.01, "H3": 0.01, "C4": 0.03, "H5": -0.01, "H6": 0.0, "H7": -0.01}, "work_function_eV": {"clean": 4.92, "with_it": 4.59}, "largest_move_of_a_slab_atom_Å": 0.12, "poses_and_their_eV_above_it_on_the_structures_mesh": [["C to 1 Si", 0.0], ["C to 2 Mo; H to 1 Mo", 0.02]], "structure_Å": "C1 0.00 0.00 2.04; H2 -0.14 1.03 2.40; H3 1.01 -0.32 2.36; C4 -1.07 -0.94 2.61; H5 -2.08 -0.64 2.30; H6 -1.04 -0.94 3.71; H7 -0.91 -1.97 2.27; Si(s) 0.02 0.04 0.12"}, "run_times": ["a search for a fragment's poses with the learned potential PET-MAD (61 atoms): 134 s on 16 vCPUs (AMD EPYC).", "relaxations with a learned potential, and not DFT (61 atoms): 15 s on one shared H100.", "rev-vdW-DF2 relaxation of a slab, 6 runs (54 to 61 atoms): 20 to 213 s each on 16 vCPUs (AMD EPYC, Intel Xeon).", "rev-vdW-DF2 single point on a slab, with a search for lower electronic states, 4 runs (54 to 61 atoms): 17 to 313 s each on 16 vCPUs (AMD EPYC, Intel Xeon).", "r²SCAN+rVV10 single point on a slab, with a search for lower electronic states, 2 runs (54 to 61 atoms): 51 to 112 s each on 16 vCPUs (AMD EPYC).", "optB88-vdW single point on a slab, with a search for lower electronic states, 2 runs (54 to 61 atoms): 41 to 157 s each on 16 vCPUs (Intel Xeon).", "RPBE single point on a slab, with a search for lower electronic states, 2 runs (54 to 61 atoms): 18 to 41 s each on 16 vCPUs (AMD EPYC, Intel Xeon).", "rev-vdW-DF2 force constants of an adsorbate by finite differences in the DFT code, 2 runs (61 atoms): 563 to 587 s each on 16 vCPUs (Intel Xeon)."]}